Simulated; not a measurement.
{"formula": "BaGa(BO3)F2", "space_group": "P6_3/m", "property": "point defect", "of": {"defect": "Ba vacancy"}, "method": {"name": "r²SCAN supercell at one k-point, searched from several starting structures in PBEsol, corrected for its size, and set against HSE06's band edges", "program": "VASP 6.6.1, with our DFT code for the band edges and the permittivity, and pydefect 0.10.1 for the correction", "known_error": "This sort of defect wasn't checked systematically, but donors' levels deeper than 0.1 eV were 0.4 eV from measured ones on average, and anion vacancies' 0.6 eV, and localised holes were up to 0.8 eV too deep; formation energies were 0.5 eV off for Schottky and Frenkel pairs, nearly all in halides, and a like calculation of neutral oxygen vacancies was 0.8 eV off."}, "notes": ["Charges from +2 to −2 were calculated, in a supercell of 64 atoms whose images lie 9.6 Å apart. There, at one mean-value k-point, away from Γ, VASP relaxed 28 defect structures with PBEsol, and then, with r²SCAN, the best at each charge that the defect held. A relaxation stops, often at its first step in the second functional, once it is predicted to gain under 4 meV more in the first or 8 meV in the second, and that gain is counted. One that runs out of steps may have up to 50 meV left. The size correction (after Kumagai and Oba) uses a static permittivity of 9.4 to 10.1 by axis.", "The remaining notes are on the crystal's structure and ground state.", "The gap in r²SCAN is typically 20 to 30% too narrow, by our tests."], "caution": "Some of these results are doubtful; see the notes after them.", "values": {"host_band_gap_eV": 7.21, "stable_charges": null, "transition_levels": [{"charges": "0/-1", "above_valence_band_eV": null, "below_conduction_band_eV": null}, {"charges": "-1/-2", "above_valence_band_eV": 2.06, "below_conduction_band_eV": 5.16, "kind": "hole localised at the defect"}], "formation_energy_with_fermi_level_at_valence_band_top_eV": {"+2": null, "+1": 4.87, "0": null, "-1": 6.25, "-2": 8.31}, "formation_energy_with_fermi_level_in_mid_gap_eV": 1.09, "growth_for_these_energies": {"favours_the_defect": "most", "chemical_potentials_from_elements_at_0_K_eV": {"Ba": -7.09}, "in_equilibrium_with": ["O₂ gas at 1000 K and 1 bar", "solid BaB₂O₃F₂ from our own calculations", "solid BaGaF₅ from the Materials Project", "solid Ga₆(BO₃)₅F₃ (structure by analogy)"]}, "opposite_growth": {"chemical_potentials_from_elements_at_0_K_eV": {"Ba": -3.77}, "in_equilibrium_with": ["solid BaF₂ from the Materials Project", "solid Ga₂O₃ from the Materials Project", "solid GaO from our own calculations", "solid Ba₃B₆O₁₁F₂ from the Materials Project"], "adds_to_formation_energy_eV": 3.32}, "unpaired_electrons": {"-1": 1, "-2": 0}, "capture_of_a_carrier": {"charge_before": -1, "captures": "electron", "zero_phonon_line_eV": 5.16, "relaxation_energy_eV": 1.47, "mean_phonon_energy_meV": 86, "huang_rhys_factor": 17.1, "classical_barrier_to_nonradiative_capture_eV": 2.31, "emission_peak_if_radiative_eV": 3.69, "emission_width_at_300_K_eV": 0.87}}, "structure": {"cell": {"a": 4.894, "c": 9.579}, "sites": [["Ba", "2b", 0, 0, 0], ["Ga", "2c", "1/3", "2/3", 0.25], ["B", "2d", "2/3", "1/3", 0.25], ["O", "6h", 0.3753, 0.0652, 0.25], ["F", "4f", "1/3", "2/3", 0.0457]], "relaxed_in": "r²SCAN", "starting_structure": "a measured one from the Crystallography Open Database"}, "ground_state": {"method": "r²SCAN", "program": "our DFT code", "energy_above_hull_meV_per_atom": 0, "magnetic_order": "none"}, "notes_on_the_results": {"notes": ["Aligned by the mean electrostatic potential, HSE06's valence-band top lies 0.86 eV below r²SCAN's, and its conduction-band bottom 0.37 eV above r²SCAN's, whose gap is 5.98 eV with the supercell's settings. Unless it is said below, a deep level stays put while those edges move, so its depth changes by that edge's shift.", "The level (0/−1) isn't given: a further hole may well be held like the one before it, but this method can't show how deeply. At the level (−1/−2) the hole is localised on a single O (one with 1 B, 1 Ba and 1 Ga neighbours). Its energy is taken from the orbital that it empties, in the distorted cell with that orbital filled, since r²SCAN would spread it out, and moves with the valence-band top from r²SCAN to HSE06.", "At a charge of −2, its 6 nearest F (at first 2.86 Å away) move about 0.2 Å outwards, and its 6 nearest O (at first 2.94 Å away) move about 0.1 Å outwards. At a charge of +1, with one unpaired electron and 78% of the atoms' spin on one O, one O atom nearby moves 2.6 Å, into the empty site, and then has 1 O at 1.37 Å. At a charge of +2, one F atom nearby moves 2.5 Å towards the site, and then has 1 B at 1.49 Å and 1 Ga at 1.93 Å, and 3 atoms have between them formed 2 O–O bonds of 1.44 to 1.53 Å. At a charge of −1 the defect has the localised hole. 73% of its orbital is on one O, with 14% in all on two more O nearby. The first O's bond to B, of 1.36 Å, lengthens by 0.07 Å, its bond to Ga, of 1.84 Å, lengthens by 0.13 Å, and its bond to Ba, of 2.87 Å, lengthens by 0.07 Å.", "At a charge of −1 the defect can capture an electron from the conduction-band bottom, which frees 5.16 eV. The atoms then move, by 3.0 amu^½ Å in mass-weighted distance, and give 1.47 eV to phonons, so the emission peaks at 3.69 eV. Of that relaxation, 0.48 eV is the correction for the cell's size, mostly for the ions' polarisation beyond it. The motion and its forces are only those within the cell. By the forces that set off that motion, the phonons' mean energy is 86 meV, and so the Huang–Rhys factor is 17. That makes the band 0.84 eV wide at half its height in the cold, and 0.87 eV at 300 K. The two states' parabolas cross 2.3 eV up, which is the classical barrier to capture without light. Any error in HSE06's gap passes into these energies. Stiff modes rule the phonons' mean energy, so the Huang–Rhys factor is a lower bound. The electron is taken from its band's edge, though by this method it first traps itself in this crystal, by 0.61 eV, which would lower the zero-phonon line by as much. In our tests in GaN, this method's emission peaks were 0.15 to 0.9 eV too low.", "At a charge of +2 and 0 at least one starting structure didn't settle, or rearranged the whole cell, and is left out. At a charge of 0 or above, the vacancy's holes can bond the anions around it in many ways. So further starting structures brought those anions together, or moved one towards the empty site. The most promising new structures, if any, were also relaxed in r²SCAN, and count where it finds them clearly lower. A still lower one isn't ruled out.", "Where this defect's charge is +2 or +1, an atom has left its site, or a carrier lies some way off, so the defect has no clear centre. The size correction's point charge is then put at whichever of several places, among the defect's parts, makes the correction largest. One point charge describes so extended a defect only roughly, so those energies and their levels are less sure.", "These further numbers aren't settled. By r²SCAN's own states, at +2, +1, 0 and −2, without the trapped one, (+1/−2) lies 1.15 eV above the valence-band top.", "By this method a hole also traps itself in the perfect crystal, by 1.03 eV, so no more than the rest of its depth binds it to the defect. Whether a charge more positive than 0 is stable isn't known, since that turns on an energy that this method can't give.", "These numbers aren't settled, and are only for information. The charges that came out stable are +2, +1, −1 and −2. With the Fermi level at the valence-band top, the formation energy came out at 6.00 eV or less at a charge of 0. A bound isn't a run's energy, but that of the next charge with a weakly bound carrier added.", "F₂ and O₂ are taken as no richer than at 1000 K and 1 bar, and all else is at 0 K. With the Fermi level less than 3.06 eV below the conduction-band bottom its energy is below zero, so it would form until it had pushed the Fermi level back.", "Only the nearest neighbours are listed, so longer bonds may be left out. HSE06 often makes so wide a gap too narrow, by a few tenths of an eV or, in the widest, by over 2 eV, so levels may lie further from one edge or both than is given, and one just inside the true gap may be missed. The edges' error also passes into the formation energies of charged states, and of those with a shallow or localised carrier.", "At one or more charges, the potentials at the distant atoms, on which the correction for the supercell's size is aligned, disagree among themselves. So that correction is unusually uncertain there, and the values that it's likeliest to spoil aren't given."]}, "run_times": {"this_property": ["Our DFT code, r²SCAN single point (16 atoms, 75 k-points): 12 s on 4 vCPUs (AMD EPYC).", "Our DFT code, HSE06 single point with band energies (16 atoms, 32 k-points, bands at 1 k-point): 29 s on 16 vCPUs (AMD EPYC).", "Our DFT code, r²SCAN single point with band energies (16 atoms, 108 k-points, bands at 4 k-points): 19 s on 4 vCPUs (Intel Xeon).", "Our DFT code, r²SCAN DFPT Γ-point phonons, permittivity and Born charges with their ground state (16 atoms, 75 k-points, further k-points of its own for the field's response): 20 s on 16 vCPUs (AMD EPYC).", "pydefect, finite-size charge corrections, 28 runs: 2 to 5 s each on 4 vCPUs, summing to 68 s.", "Its runs, timed or not, include those on the perfect crystal, and any on an element, but not those behind its hull of competing phases."]}}